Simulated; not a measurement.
{"molecule": "ZrOCl2", "what": "How dichlorooxozirconium ionises, takes up an electron and breaks into ions, in the gas", "formula": "Cl2OZr", "about": "Each species is calculated as one molecule in vacuum, in its lowest form found. Molecules are chosen to fill series, and some have never been made.", "series": ["The ions of MOCl2, in the gas", "The ions of Zr(O)X2, in the gas", "The ions of ZrOClₙ, in the gas", "Ions by the loss of O from MOCl2, in the gas", "Ions by the loss of O from Zr(O)X2, in the gas", "Ions by the loss of O from ZrOClₙ, in the gas", "Ions by the loss of Cl from MOCl2, in the gas", "Ions by the loss of X from Zr(O)X2, in the gas"], "method": {"program": "PySCF 2.15.1, with density fitting. Our own code converges most of its orbitals, by direct minimisation, moves the atoms, and does some of its sums in a faster order.", "structures": "Relaxed in ωB97X-D3(BJ) and def2-TZVP (def2-SVP on C and H past 12 atoms), with core potentials beyond Kr, and with diffuse s and p functions for an anion. Differences of its forces gave the harmonic vibrations. Hirshfeld's charges and spins rest on spherical, spin-restricted Hartree–Fock atoms in their ground configurations, with fractional fillings.", "search": "A neutral's shapes, conformers and spins were searched with the learned potential OrbMol-v2, and then with DFT. Each ion was relaxed in its likely spins, first in def2-SVP, from the neutral's structure, from forms that the potential proposed and, with up to 8 atoms, from stretched and bent ones. It's the lowest form that any start reached, even if its bonds changed. Other isomers weren't searched for, and may lie lower.", "energies": "Differences of single points on those structures, with all electrons and scalar relativity (X2C), in x2c-TZVPPall with diffuse s, p and d functions (on H, x2c-TZVPall with a diffuse s). Each electronic state is the lowest found in ωB97X-D3(BJ), and the other methods start from it. Open shells are unrestricted, and so is a singlet where that was found to lower it. The main method is ωB97M-V, whose VV10 term is added after convergence, and B2GP-PLYP is a double hybrid. Each species has the spin that is lowest in ωB97M-V, unless all three other functionals put another lower. PBE0, and r²SCAN more so, tend to spread a hole or an extra electron too widely, which makes such ions too stable. An anion counts only if it holds its electron, in ωB97M-V and at its own structure, since the energy of one that doesn't depends on the basis.", "CCSD(T)": "On BHandHLYP's determinant of the same state, in x2c-QZVPPall with diffuse s to f functions (on H, x2c-TZVPPall with diffuse s and p). The empty orbitals are cut to the natural ones with fillings over about 10⁻⁴, and MP2 adds the rest. The valence is correlated, with the outer core of groups 1 to 12 and the filled d shell of groups 13 and 14. It isn't extrapolated to a complete basis.", "shared_terms": "Every method's value includes the same spin–orbit shift, from two-component X2C with Boettger's screening, in a split-valence basis, with 30% exact and 70% non-collinear Slater exchange, whose spin part is scaled where a transition metal's spin would otherwise change. In tests that scaling itself lowered a state by up to 0.14 eV (2% of an ionisation energy), and which states had it isn't recorded. The shift can also miss much of a degenerate level's lowering, which matters most in small radicals of heavy metals. Adiabatic values and thresholds are for 0 K, with the same unscaled zero-point energies. Vertical ones have none. An affinity is positive where the anion lies below the neutral.", "neutrals_whose_search_was_refined_in_PBE0-D3(BJ)_in_dft": ["ZrCl2"]}, "checks_against_measurements": ["On 24 measured vertical ionisation energies of transition metals' compounds (d⁰ and d¹⁰ halides and oxides, metallocenes and two carbonyls), ωB97M-V is off by a mean of 0.22 eV (2.3%), which passes the limit of 5% that was set beforehand, as do its trends. It had no case like this one, so this counts as unchecked.", "On 23 measured adiabatic ionisation energies of transition metals' compounds (small oxides, carbonyls, Cp compounds and three monofluorides), ωB97M-V is off by a mean of 0.22 eV (2.9%), which passes the limit of 5% that was set beforehand, as do its trends. It had no case like this one, so this counts as unchecked.", "On 36 measured adiabatic electron affinities of transition metals' compounds (mostly oxides and carbonyls, with only two halides), ωB97M-V is off by a mean of 0.20 eV (9.8%), which passes the limit of 12% that was set beforehand, as do its trends. It had no case like this one, so this counts as unchecked.", "On 14 measured vertical detachment energies (two thirds of them of metal halides' closed-shell anions), ωB97M-V is off by a mean of 0.13 eV (2.7%), but that is too few to judge. It gave no value for 1 more. Its mean signed error is -2.0%, and its largest is 0.22 eV. Its differences between related molecules are 17% off, and 5 of the 5 that are clearly not zero have the right sign. The other methods' mean errors are PBE0-D3(BJ) 11.1% on 14, r²SCAN-D4 15.0% on 14, B2GP-PLYP-D3(BJ) 5.4% on 14, CCSD(T) 1.2% on 14.", "On 16 measured thresholds of dissociative ionisation (of halomethanes, three hydrides and three carbonyls), ωB97M-V is off by a mean of 0.25 eV (2.1%), which passes the limit of 3% that was set beforehand, as do its trends. It had no case like this one, so this counts as unchecked.", "Vertical affinities and the other thresholds have no check of their own."], "check_of_the_search": "120 of these molecules, of up to 25 atoms, were drawn at random and calculated again from other starts, with twice the search. Of 63 main-group ones, 59 kept their ionisation energies and adiabatic affinity within 0.05 eV (about 0.5% of an ionisation energy), and in 1 a value changed by over 0.2 eV or only one search found the ion. Of 57 with a transition metal, 54 kept their ionisation energies and adiabatic affinity within 0.05 eV (about 0.5% of an ionisation energy), and in none a value changed by over 0.2 eV or only one search found the ion.", "check_in_a_second_code": "Psi4 1.11 repeated ωB97M-V's single points for 56 small molecules drawn at random, from its own first guess and with no search for the electronic state. Of 99 adiabatic ionisation energies and affinities, 88 agree within 0.02 eV (about 0.2% of an ionisation energy, or 1% of an affinity), and 9 differ by over 0.1 eV. In 8 of those Psi4's total energies are the higher, as they would be if it stopped in a higher state. The median difference is 0.3 meV. ", "doubts": ["Some of these results are doubtful; see the notes after them."], "ionisation": {"vertical_ionisation_energy": {"eV": {"ωB97M-V": 11.41, "PBE0-D3(BJ)": 11.04, "r²SCAN-D4": 10.79, "B2GP-PLYP-D3(BJ)": 11.69, "CCSD(T)": 11.6}, "agreement": "They agree on its sign, and span 0.90 eV (8% of ωB97M-V's).", "of_which_eV": {"spin–orbit": 0.0}}, "adiabatic_ionisation_energy": {"eV": {"ωB97M-V": 10.61, "PBE0-D3(BJ)": 10.43, "r²SCAN-D4": 10.34, "B2GP-PLYP-D3(BJ)": 10.8, "CCSD(T)": 10.81}, "agreement": "They agree on its sign, and span 0.47 eV (4% of ωB97M-V's).", "of_which_eV": {"zero-point": -0.01, "spin–orbit": 0.0}}, "the_ion's_relaxation_from_the_neutral's_structure_in_ωB97M-V_eV": -0.79, "the_orbital_that_is_emptied_in_ωB97M-V": {"percent_on": {"O 2p": 65, "Cl 3p": 28, "Zr 4d": 5}, "rms_radius_Å": 1.9, "without_that_electron_it_is_a": "doublet"}}, "attachment": {"vertical_electron_affinity": {"eV": {"ωB97M-V": 1.83, "PBE0-D3(BJ)": 1.91, "r²SCAN-D4": 1.93, "B2GP-PLYP-D3(BJ)": 1.84, "CCSD(T)": 1.88}, "agreement": "They agree on its sign, and span 0.10 eV (5% of ωB97M-V's).", "of_which_eV": {"spin–orbit": 0.0}}, "adiabatic_electron_affinity": {"eV": {"ωB97M-V": 2.01, "PBE0-D3(BJ)": 2.05, "r²SCAN-D4": 2.11, "B2GP-PLYP-D3(BJ)": 2.03, "CCSD(T)": 2.06}, "agreement": "They agree on its sign, and span 0.10 eV (5% of ωB97M-V's).", "of_which_eV": {"zero-point": 0.02, "spin–orbit": 0.0}}, "anion's_vertical_detachment_energy": {"eV": {"ωB97M-V": 2.14, "PBE0-D3(BJ)": 2.2, "r²SCAN-D4": 2.22, "B2GP-PLYP-D3(BJ)": 2.1, "CCSD(T)": 2.14}, "agreement": "They agree on its sign, and span 0.12 eV (6% of ωB97M-V's).", "of_which_eV": {"spin–orbit": 0.0}}, "the_ion's_relaxation_from_the_neutral's_structure_in_ωB97M-V_eV": -0.16, "the_extra_electron's_orbital_in_the_relaxed_anion_in_ωB97M-V": {"percent_on": {"Zr 4d": 62, "Zr 5s": 34}, "rms_radius_Å": 1.8, "without_that_electron_it_is_a": "singlet"}}, "breaking": {"a_threshold_is": "The least energy that an electron has to bring, for two parts at rest in their lowest forms. An ion can appear later than that, since no barrier or rate of breaking is calculated, and attachment happens only at the molecule's resonances, which aren't calculated either. A negative threshold means that the step gives out energy. To break a bond into neutrals or an ion pair, an electron usually has to excite the molecule first, which can take several eV more than the energy given. Only the breaks that are listed were calculated, and another, such as one within a ligand or the loss of H2 or HX, may need less.", "breaks": [{"parts": [{"species": "ZrCl2", "name": "zirconium dichloride", "spins": {"ZrCl2": "triplet", "ZrCl2⁺": "doublet", "ZrCl2⁻": "doublet"}, "in_ωB97M-V_eV": {"adiabatic ionisation energy": 7.2, "adiabatic electron affinity": 1.56}}, {"species": "O", "name": "oxygen atom", "spins": {"O": "triplet", "O⁺": "quartet", "O⁻": "doublet"}, "in_ωB97M-V_eV": {"adiabatic ionisation energy": 13.79, "adiabatic electron affinity": 1.47}}], "thresholds": [{"bond dissociation energy at 0 K": "ZrOCl2 → ZrCl2 + O", "eV": {"ωB97M-V": 7.55, "PBE0-D3(BJ)": 7.37, "r²SCAN-D4": 7.56, "B2GP-PLYP-D3(BJ)": 7.69, "CCSD(T)": 7.71}, "agreement": "They agree on its sign, and span 0.34 eV (5% of ωB97M-V's).", "of_which_eV": {"zero-point": -0.08, "spin–orbit": -0.01}}, {"dissociative ionisation": "e⁻ + ZrOCl2 → ZrCl2⁺ + O + 2 e⁻", "eV": {"ωB97M-V": 14.75, "PBE0-D3(BJ)": 14.6, "r²SCAN-D4": 14.76, "B2GP-PLYP-D3(BJ)": 14.92, "CCSD(T)": 14.97}, "agreement": "They agree on its sign, and span 0.37 eV (3% of ωB97M-V's).", "of_which_eV": {"zero-point": -0.07, "spin–orbit": 0.0}, "dissociation_energy_of_ZrOCl2⁺_into_these_in_ωB97M-V_eV": 4.14}, {"dissociative ionisation": "e⁻ + ZrOCl2 → ZrCl2 + O⁺ + 2 e⁻", "eV": {"ωB97M-V": 21.33, "PBE0-D3(BJ)": 21.2, "r²SCAN-D4": 21.25, "B2GP-PLYP-D3(BJ)": 21.34, "CCSD(T)": 21.21}, "agreement": "They agree on its sign, and span 0.14 eV (1% of ωB97M-V's).", "of_which_eV": {"zero-point": -0.08, "spin–orbit": -0.01}, "dissociation_energy_of_ZrOCl2⁺_into_these_in_ωB97M-V_eV": 10.72}, {"dissociative attachment": "e⁻ + ZrOCl2 → ZrCl2⁻ + O", "eV": {"ωB97M-V": 5.99, "PBE0-D3(BJ)": 6.1, "r²SCAN-D4": 6.24, "B2GP-PLYP-D3(BJ)": 6.22, "CCSD(T)": 6.13}, "agreement": "They agree on its sign, and span 0.25 eV (4% of ωB97M-V's).", "of_which_eV": {"zero-point": -0.09, "spin–orbit": -0.03}, "dissociation_energy_of_ZrOCl2⁻_into_these_in_ωB97M-V_eV": 8.0}, {"dissociative attachment": "e⁻ + ZrOCl2 → ZrCl2 + O⁻", "eV": {"ωB97M-V": 6.08, "PBE0-D3(BJ)": 6.01, "r²SCAN-D4": 6.07, "B2GP-PLYP-D3(BJ)": 6.32, "CCSD(T)": 6.32}, "agreement": "They agree on its sign, and span 0.31 eV (5% of ωB97M-V's).", "of_which_eV": {"zero-point": -0.08, "spin–orbit": -0.01}, "dissociation_energy_of_ZrOCl2⁻_into_these_in_ωB97M-V_eV": 8.09}, {"ion pair": "e⁻ + ZrOCl2 → ZrCl2⁺ + O⁻ + e⁻", "eV": {"ωB97M-V": 13.28, "PBE0-D3(BJ)": 13.23, "r²SCAN-D4": 13.27, "B2GP-PLYP-D3(BJ)": 13.55, "CCSD(T)": 13.58}, "agreement": "They agree on its sign, and span 0.35 eV (3% of ωB97M-V's).", "of_which_eV": {"zero-point": -0.07, "spin–orbit": 0.0}}]}, {"parts": [{"species": "ZrOCl", "name": "chlorooxozirconium", "spins": {"ZrOCl": "doublet", "ZrOCl⁺": "singlet", "ZrOCl⁻": "singlet"}, "in_ωB97M-V_eV": {"adiabatic ionisation energy": 7.13, "adiabatic electron affinity": 1.56}}, {"species": "Cl", "name": "chlorine atom", "spins": {"Cl": "doublet", "Cl⁺": "triplet", "Cl⁻": "singlet"}, "in_ωB97M-V_eV": {"adiabatic ionisation energy": 12.99, "adiabatic electron affinity": 3.59}}], "thresholds": [{"bond dissociation energy at 0 K": "ZrOCl2 → ZrOCl + Cl", "eV": {"ωB97M-V": 5.13, "PBE0-D3(BJ)": 5.0, "r²SCAN-D4": 5.02, "B2GP-PLYP-D3(BJ)": 5.06, "CCSD(T)": 5.07}, "agreement": "They agree on its sign, and span 0.13 eV (3% of ωB97M-V's).", "of_which_eV": {"zero-point": -0.04, "spin–orbit": -0.04}}, {"dissociative ionisation": "e⁻ + ZrOCl2 → ZrOCl⁺ + Cl + 2 e⁻", "eV": {"ωB97M-V": 12.26, "PBE0-D3(BJ)": 12.2, "r²SCAN-D4": 12.23, "B2GP-PLYP-D3(BJ)": 12.22, "CCSD(T)": 12.23}, "agreement": "They agree on its sign, and span 0.06 eV (0% of ωB97M-V's).", "of_which_eV": {"zero-point": -0.02, "spin–orbit": -0.04}, "dissociation_energy_of_ZrOCl2⁺_into_these_in_ωB97M-V_eV": 1.64}, {"dissociative ionisation": "e⁻ + ZrOCl2 → ZrOCl + Cl⁺ + 2 e⁻", "eV": {"ωB97M-V": 18.11, "PBE0-D3(BJ)": 17.97, "r²SCAN-D4": 18.05, "B2GP-PLYP-D3(BJ)": 17.95, "CCSD(T)": 17.97}, "agreement": "They agree on its sign, and span 0.16 eV (1% of ωB97M-V's).", "of_which_eV": {"zero-point": -0.04, "spin–orbit": -0.01}, "dissociation_energy_of_ZrOCl2⁺_into_these_in_ωB97M-V_eV": 7.5}, {"dissociative attachment": "e⁻ + ZrOCl2 → ZrOCl⁻ + Cl", "eV": {"ωB97M-V": 3.57, "PBE0-D3(BJ)": 3.52, "r²SCAN-D4": 3.56, "B2GP-PLYP-D3(BJ)": 3.6, "CCSD(T)": 3.35}, "agreement": "They agree on its sign, and span 0.25 eV (7% of ωB97M-V's).", "of_which_eV": {"zero-point": -0.05, "spin–orbit": -0.05}, "dissociation_energy_of_ZrOCl2⁻_into_these_in_ωB97M-V_eV": 5.58}, {"dissociative attachment": "e⁻ + ZrOCl2 → ZrOCl + Cl⁻", "eV": {"ωB97M-V": 1.54, "PBE0-D3(BJ)": 1.48, "r²SCAN-D4": 1.45, "B2GP-PLYP-D3(BJ)": 1.56, "CCSD(T)": 1.55}, "agreement": "They agree on its sign, and span 0.11 eV (7% of ωB97M-V's).", "of_which_eV": {"zero-point": -0.04, "spin–orbit": 0.0}, "dissociation_energy_of_ZrOCl2⁻_into_these_in_ωB97M-V_eV": 3.55}, {"ion pair": "e⁻ + ZrOCl2 → ZrOCl⁺ + Cl⁻ + e⁻", "eV": {"ωB97M-V": 8.67, "PBE0-D3(BJ)": 8.68, "r²SCAN-D4": 8.66, "B2GP-PLYP-D3(BJ)": 8.71, "CCSD(T)": 8.71}, "agreement": "They agree on its sign, and span 0.05 eV (1% of ωB97M-V's).", "of_which_eV": {"zero-point": -0.02, "spin–orbit": 0.0}}]}], "notes": ["In ωB97M-V the lowest dissociative ionisation here is e⁻ + ZrOCl2 → ZrOCl⁺ + Cl + 2 e⁻, at 12.26 eV. It's the lowest in the other methods too.", "In ωB97M-V the lowest dissociative attachment here is e⁻ + ZrOCl2 → ZrOCl + Cl⁻, at 1.54 eV. It's the lowest in the other methods too."]}, "structures": [{"species": "ZrOCl2", "spin": "singlet", "starts_relaxed": {"by the learned potential": 16, "by DFT": 5}, "in_ωB97X-D3(BJ)": {"parts": [{"part": "Zr", "count": 1, "Hirshfeld_charge_e": 0.92}, {"part": "O", "count": 1, "distances_Å": {"Zr–O": 1.72}, "Hirshfeld_charge_e": -0.44}, {"part": "Cl", "count": 2, "distances_Å": {"Zr–Cl": 2.378}, "Hirshfeld_charge_e": -0.24}], "angles_degrees": {"Cl–Zr–Cl": [127], "Cl–Zr–O": [115]}, "zero_point_energy_eV": 0.133, "harmonic_wavenumbers_cm⁻¹": "37 101 198 369 433 1010", "atoms_Å": "Zr 0.000 0.000 0.000; O -0.593 0.125 -1.609; Cl 1.607 1.649 0.596; Cl -1.360 -1.285 1.469"}}, {"species": "ZrOCl2⁺", "spin": "doublet", "⟨S²⟩_in_ωB97M-V": 0.76, "starts_relaxed": {"by the learned potential": 20, "by DFT": 8}, "in_ωB97X-D3(BJ)": {"parts": [{"part": "Zr", "count": 1, "Hirshfeld_charge_e": 1.15, "Hirshfeld_spin": 0.02}, {"part": "O", "count": 1, "distances_Å": {"Zr–O": 1.916}, "Hirshfeld_charge_e": -0.12, "Hirshfeld_spin": 0.92}, {"part": "Cl", "count": 2, "distances_Å": {"Zr–Cl": 2.254}, "Hirshfeld_charge_e": -0.01, "Hirshfeld_spin": 0.03}], "angles_degrees": {"Cl–Zr–Cl": [115], "Cl–Zr–O": [108]}, "zero_point_energy_eV": 0.125, "harmonic_wavenumbers_cm⁻¹": "90 102 140 467 496 716", "atoms_Å": "Zr 0.000 0.000 0.000; O 1.895 -0.037 -0.281; Cl -0.564 2.082 0.651; Cl -0.997 -0.689 -1.901"}}, {"species": "ZrOCl2⁻", "spin": "doublet", "⟨S²⟩_in_ωB97M-V": 0.75, "starts_relaxed": {"by the learned potential": 20, "by DFT": 8}, "in_ωB97X-D3(BJ)": {"parts": [{"part": "Zr", "count": 1, "Hirshfeld_charge_e": 0.32, "Hirshfeld_spin": 0.95}, {"part": "O", "count": 1, "distances_Å": {"Zr–O": 1.764}, "Hirshfeld_charge_e": -0.56, "Hirshfeld_spin": 0.01}, {"part": "Cl", "count": 2, "distances_Å": {"Zr–Cl": 2.469}, "Hirshfeld_charge_e": -0.38, "Hirshfeld_spin": 0.02}], "angles_degrees": {"Cl–Zr–Cl": [128], "Cl–Zr–O": [116]}, "zero_point_energy_eV": 0.115, "harmonic_wavenumbers_cm⁻¹": "18 85 182 297 357 920", "atoms_Å": "Zr 0.000 0.000 0.000; O -0.397 -0.060 -1.718; Cl 1.779 1.583 0.651; Cl -1.263 -1.546 1.452"}}], "notes_on_the_results": {"doubts": ["In ωB97M-V, ZrOCl⁻ is a mixture of spins (⟨S²⟩ is 0.15, against 0.00 for a pure singlet), and no energy is corrected for that."]}, "run_times": ["search over shapes, conformers and spins, with the learned potential OrbMol-v2, 2 runs (3 to 4 atoms): 11 to 13 s each on 4 vCPUs (AMD EPYC).", "ωB97X-D3(BJ) relaxations of a neutral species, with its vibrations, and its single points in four functionals and with spin–orbit coupling, and its ions at that structure, its Hartree–Fock orbitals and its dipole in small fields, in PySCF, 5 runs (1 to 4 atoms): 20 to 455 s each on 4 vCPUs (AMD EPYC).", "CCSD(T) in a quadruple-zeta basis, in PySCF, 12 runs (3 to 4 atoms): 30 to 997 s each on 8 vCPUs (AMD EPYC, Intel Xeon).", "search over the ions' shapes, conformers and spins, with the learned potential OrbMol-v2, 3 runs (3 to 4 atoms): 16 to 18 s each on 4 vCPUs (AMD EPYC, Intel Xeon).", "ωB97X-D3(BJ) relaxations of a cation, with its vibrations, and its single points in four functionals and with spin–orbit coupling, in PySCF, 5 runs (1 to 4 atoms): 7 to 375 s each on 4 vCPUs (AMD EPYC, Intel Xeon).", "ωB97X-D3(BJ) relaxations of an anion, with its vibrations, and its single points in four functionals and with spin–orbit coupling, in PySCF, 5 runs (1 to 4 atoms): 10 to 561 s each on 4 vCPUs (AMD EPYC).", "CCSD(T) in a quadruple-zeta basis, in PySCF, 6 runs (1 atoms): 5 to 10 s each on 4 vCPUs (AMD EPYC)."]}